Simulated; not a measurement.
{"formula": "SrBi3CuS6", "space_group": "Pmc2_1", "property": "effective masses", "method": {"name": "r²SCAN without spin–orbit coupling or phonons, as the bare bands' conductivity masses, averaged over each edge's carriers at 300 K", "program": "The DFT code and BoltzTraP2 26.3.1", "known_error": "Without spin–orbit coupling, masses in compounds of Tl, Pb, Bi, Po or At can be far off, and in our tests on two lead chalcogenides were about four times the measured ones or more."}, "notes": ["A carrier's mass is the harmonic mean over directions.", "The distance to the next band is the least at one k-point, among the states within 0.1 eV of the edge.", "Spin–orbit coupling on its heavy atoms can change the masses markedly.", "Coordinates of k are in the reciprocal axes of the conventional cell.", "The remaining notes are on the crystal's structure and ground state.", "The ground state's two gaps alone don't show whether spin–orbit coupling has inverted the bands.", "r²SCAN puts Cu's and Ag's filled d levels too high, so such a compound's gap is typically 0.6 to 1.1 eV too narrow, and can close.", "With spin–orbit coupling a gap in r²SCAN is usually too narrow, unless the bands are inverted, so it needn't be nearer the real one than the gap without."], "caution": "Some of these results are doubtful; see the notes after them.", "values": {"electron_mass_mₑ": 0.44, "electron_masses_by_direction_mₑ": {"along a": 0.2, "along b": 1.1, "along c": 1.2}, "electron_density_of_states_mass_mₑ": 0.88, "effective_density_of_conduction_states_at_300_K_per_cm3": 2.1e+19, "conduction_bottom_at": "near k = (0, 0.32, 0)", "distance_to_the_next_conduction_band_eV": 0.16, "hole_mass_mₑ": 2.2, "hole_masses_by_direction_mₑ": {"along a": 0.98, "along c": 4.2, "along b": 9.3}, "hole_density_of_states_mass_mₑ": 3.8, "effective_density_of_valence_states_at_300_K_per_cm3": 1.8e+20, "valence_top_at": "near k = (0.04, 0.5, 0)", "distance_to_the_next_valence_band_eV": 0.0}, "structure": {"cell": {"a": 4.016, "b": 11.135, "c": 11.792}, "sites": [["Sr", "2a", 0, 0.2476, 0], ["Bi", "2a", 0, 0.0758, 0.2981], ["Bi", "2b", 0.5, 0.2147, 0.6665], ["Bi", "2b", 0.5, 0.4356, 0.3346], ["Cu", "2a", 0, 0.4626, 0.5873], ["S", "2a", 0, 0.0534, 0.6059], ["S", "2a", 0, 0.3112, 0.4352], ["S", "2a", 0, 0.3741, 0.7634], ["S", "2b", 0.5, 0.1068, 0.8624], ["S", "2b", 0.5, 0.2014, 0.1964], ["S", "2b", 0.5, 0.4474, 0.031]], "relaxed_in": "r²SCAN", "starting_structure": "a guess, made by putting other elements into another crystal's structure, and relaxing or resizing it with learned potentials"}, "ground_state": {"method": "r²SCAN", "program": "dft", "energy_above_hull_meV_per_atom": 2, "magnetic_order": "none"}, "notes_on_the_results": {"notes": ["HSE06 puts the valence top near k = (0, 0.32, 0), so the holes' masses may differ from these."]}, "run_times": {"this_property": ["r²SCAN single point with band energies, 6 runs (22 atoms, 60 k-points): from 29 s (bands at 28 k-points) to 2.1 min (bands at 320 k-points) on 16 vCPUs (AMD EPYC), summing to 8.3 min.", "r²SCAN single point with band energies (22 atoms, 60 k-points, bands at 2 k-points): 47 s on 4 vCPUs (AMD EPYC).", "BoltzTraP2, band interpolation and Boltzmann transport (22 atoms, 8 bands, 639 irreducible k-points): 12 s on 4 vCPUs (AMD EPYC).", "Together these used 2.3 vCPU-hours."]}}